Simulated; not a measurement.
{"formula": "K4CaNp3O12", "space_group": "Im-3m", "property": "Mössbauer parameters", "of": {"nucleus": "237Np"}, "method": {"name": "r²SCAN", "program": "dft", "known_error": "In our tests its isomer shifts missed 6 measured ones by 6 mm/s on average, of a range of 92."}, "notes": ["The parameters are for atoms at rest. They are calculated with harder PAW data than usual. Velocities are for the γ ray of 59.54 keV. They are calculated without the U, on the structure and in the magnetic order that r²SCAN+U gave. The coupling is eQVzz, for the ground level's tabulated quadrupole moment Q of +3886 mb (Stone, IAEA, INDC(NDS)-0833, 2021).", "The isomer shift is against NpAl₂, from the density at the nucleus by a straight line that is fitted to the measured shifts of 6 sites. So few sites, of which only one is in a metal, make the known error itself unsure. The one of Np(VI) was missed by 16 mm/s when it was left out of the fit. We haven't compared this nucleus's calculated couplings with measured ones.", "Spin–orbit coupling is left out, which can move the gradients at and beside Np. In our tests it moved some heavy elements' by next to nothing, and Bi's in Bi₂Se₃ by over half.", "The gradients are those of the magnetic state, whose order, uneven filling of the orbitals or slight distortion can give a site a gradient or an asymmetry that the structure's symmetry forbids.", "The line was fitted to shifts from −57 to +35 mm/s, so one outside that range may be further off.", "The remaining notes are on the crystal's structure and ground state.", "The ground state's moments on neptunium are the spins alone, without the orbital moments that spin–orbit coupling brings. The real moments on neptunium, and their order, may be quite different, or they may vanish.", "With spin–orbit coupling a gap in r²SCAN+U is usually too narrow, so it needn't be nearer the real one than the gap without.", "r²SCAN+U can choose the wrong magnetic order, or give one to a crystal that really has none."], "caution": "The crystal's structure or ground state is in some doubt; see the notes after the results.", "structure": {"cell": {"a": 8.538}, "sites": [["K", "8c", 0.25, 0.25, 0.25], ["Ca", "2a", 0, 0, 0], ["Np", "6b", 0, 0.5, 0.5], ["O", "12d", 0.25, 0, 0.5], ["O", "12e", 0.2742, 0, 0]], "relaxed_in": "r²SCAN+U (U = 1 eV on Np)", "starting_structure": "a calculated one from the Alexandria database"}, "values": {"sites": {"Np": {"isomer_shift_mm_per_s": -61, "quadrupole_coupling_mm_per_s": null}}}, "ground_state": {"method": "r²SCAN+U", "program": "dft", "energy_above_hull_meV_per_atom": 0, "magnetic_order": "antiferromagnetic"}, "notes_on_the_results": {"notes": ["At Np the calculation gives a quadrupole coupling eQVzz of +79.83 mm/s, from Vzz = +40.8 along ⟨100⟩ (towards a neighbouring O) and η = 0, with Vzz in 10²¹ V/m².", "No quadrupole coupling is given as a value, since the f shell may be partly filled, and this calculation can't be relied on for which of its orbitals are filled.", "No hyperfine field is given, since at Np it usually comes mostly from the 5f electrons' orbital moment, which needs spin–orbit coupling.", "The remaining notes are on the crystal's structure and ground state.", "The electrons with a U may settle in several states, and this is the lowest that a search found in this cell.", "The ground state's band edges weren't searched for again with spin–orbit coupling, so its gap with that may be too wide."]}, "run_times": {"this_property": ["r²SCAN single point (40 atoms, 3×3×3 k-mesh, spin-polarised): 88 s on 4 vCPUs (Intel Xeon).", "r²SCAN single point (40 atoms, 54 k-points, spin-polarised): 61 s on 16 vCPUs (Intel Xeon).", "r²SCAN single point with electric field gradients (40 atoms, 54 k-points, spin-polarised, 800 eV cutoff): 1.8 min on 16 vCPUs (Intel Xeon).", "Together these used 51 vCPU-minutes."]}}